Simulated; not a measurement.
{"formula": "CuMg14ZnO16", "space_group": "Pmmm", "property": "altermagnetism and spin splitting", "method": {"name": "r²SCAN+U (U = 3 eV on Cu)", "program": "dft", "known_error": "Its classing of a given order agreed with a second analysis for all 137 antiferromagnets in our tests, so it is as sure as the calculated order and structure."}, "notes": ["The remaining notes are on the crystal's structure and ground state.", "In our tests on ten oxides and oxychlorides of divalent Cu, the gap in r²SCAN with a U missed measured ones by 0.4 eV on average, and was from 1.0 too narrow to 0.4 too wide.", "r²SCAN+U can choose the wrong magnetic order, or give one to a crystal that really has none.", "With a U, an order of the d orbitals can distort a crystal far more than it really does."], "values": {"is_altermagnet": false, "largest_spin_moment_within_a_sphere_μB": 0.69}, "structure": {"cell": {"a": 4.206, "b": 8.353, "c": 8.501}, "sites": [["Cu", "1a", 0, 0, 0], ["Mg", "1c", 0, 0, 0.5], ["Mg", "1e", 0, 0.5, 0], ["Mg", "2o", 0.5, 0.2475, 0], ["Mg", "2p", 0.5, 0.25, 0.5], ["Mg", "2s", 0.5, 0, 0.2511], ["Mg", "2t", 0.5, 0.5, 0.2497], ["Mg", "4u", 0, 0.2479, 0.2511], ["Zn", "1g", 0, 0.5, 0.5], ["O", "1b", 0.5, 0, 0], ["O", "1d", 0.5, 0, 0.5], ["O", "1f", 0.5, 0.5, 0], ["O", "1h", 0.5, 0.5, 0.5], ["O", "2m", 0, 0.2435, 0], ["O", "2n", 0, 0.2503, 0.5], ["O", "2q", 0, 0, 0.2604], ["O", "2r", 0, 0.5, 0.2434], ["O", "4v", 0.5, 0.2502, 0.2495]], "relaxed_in": "r²SCAN+U (U = 3 eV on Cu)", "starting_structure": "a calculated one from the Alexandria database"}, "ground_state": {"method": "r²SCAN+U", "program": "dft", "energy_above_hull_meV_per_atom": 18, "magnetic_order": "antiferromagnetic"}, "notes_on_the_results": {"notes": ["In the calculated order, spins are opposed in all of the Cu–Cu pairs at 4.21 Å. The real crystal's pattern can be another.", "It isn't an altermagnet, since a translation takes one spin's atoms to the other's, which makes the two spins' bands the same at every k-point. None of the orders that were searched is one.", "The remaining notes are on the crystal's structure and ground state.", "The crystal's relaxation began in space group P4/mmm with 32 atoms in the primitive cell, and didn't keep that symmetry."]}}